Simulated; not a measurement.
{"formula": "TlCuFeBr5", "space_group": "C2/c", "property": "orbital make-up of the electronic states", "method": {"name": "r²SCAN+U+rVV10 (U = 2.5 eV on Fe), with Löwdin's projections of the states", "program": "our DFT code", "known_error": "In our tests on eleven compounds of Cr to Ni, VASP's U, which acts on other orbitals than our DFT code's, gave the d states 1 to 9 points more of the valence edge, in one made the lowest empty state another band's, and moved the d states' centre up by up to 0.4 eV and the anion's p down by up to 0.6 in the five where those were compared, while another choice of orbitals often changes a share by 10 to 60% of itself."}, "notes": ["Our DFT code projects the states on free atoms' orbitals, made orthogonal by Löwdin's method, and our own script averages over energy, so counts and shares are approximate.", "A shell's centre is the mean energy of the middle 80% of its filled states, over all its element's atoms, and its marks are the means around their 10% and 90% points. Its count includes its share of the bonds, so a formally empty shell has one too.", "Energies are from the valence-band top, and states are counted down to −12 eV, or −17 for Tl 6s, Tl 6p and Br 4p. A shell may have gaps between its marks, so its centre is a mean and needn't be a level. Weight in a distant band can pull a mark far out, and the centre too.", "The U lowers the filled states of the shell that it acts on and raises the empty ones, so these figures depend on its size.", "The shares of the highest filled and the lowest empty state are means over any states that are degenerate with them. Those within 0.3 eV can differ, since a flatter band nearby can outweigh that state.", "The rest of the states lies in shells that aren't named, such as most elements' outer s, or in no orbital, as between the atoms. Most metals' empty p shells aren't projected on, so their neighbours' counts and shares take in part of that weight.", "These states are calculated without spin–orbit coupling, which would split Br 4p and Tl 6p.", "The remaining notes are on the crystal's structure and ground state.", "r²SCAN binds monovalent Cu in halides too weakly against divalent Cu and the metal, by 0.3 to 0.5 eV for each Cu atom in our tests against measurement. So it makes the real CuCl, CuBr and CuI unstable, and halides with less Cu too stable.", "r²SCAN+U+rVV10 can choose the wrong magnetic order, or give one to a crystal that really has none."], "caution": "The crystal's structure or ground state is in some doubt; see the notes after the results.", "structure": {"cell": {"a": 9.221, "b": 11.851, "c": 8.944, "beta": 107.71}, "sites": [["Tl", "4e", 0, 0.3597, 0.25], ["Cu", "4a", 0, 0, 0], ["Fe", "4e", 0, 0.6946, 0.25], ["Br", "4e", 0, 0.0768, 0.25], ["Br", "8f", 0.1253, 0.1807, 0.6101], ["Br", "8f", 0.1738, 0.4157, 0.9549]], "relaxed_in": "r²SCAN+U+rVV10 (U = 2.5 eV on Fe)", "starting_structure": "a calculated one from the Alexandria database"}, "values": {"filled_shells": {"Tl 6s": {"electrons_per_atom": 2.0, "centre_eV": -3.67, "lower_mark_eV": -5.0, "upper_mark_eV": -0.8}, "Tl 6p": {"electrons_per_atom": 0.8, "centre_eV": null, "lower_mark_eV": null, "upper_mark_eV": -1.4}, "Cu 3d": {"electrons_per_atom": 9.5, "centre_eV": -2.11, "lower_mark_eV": -3.7, "upper_mark_eV": -0.9}, "Fe 3d": {"electrons_per_atom": 6.2, "centre_eV": -4.29, "lower_mark_eV": -5.7, "upper_mark_eV": -0.8}, "Br 4p": {"electrons_per_atom": 5.5, "centre_eV": -2.32, "lower_mark_eV": -4.5, "upper_mark_eV": -0.8}}, "shares_within_0.3_eV_of_the_valence_band_top_percent": {"Br 4p": 49, "Fe 3d": 31, "Cu 3d": 17, "Tl 6s": 1, "the rest": 3}, "shares_within_0.3_eV_of_the_conduction_band_bottom_percent": {"Br 4p": 42, "Cu 3d": 34, "Fe 3d": 20, "Tl 6p": 1, "Tl 6s": 1, "the rest": 3}, "shares_of_the_highest_filled_state_percent": {"Fe 3d": 60, "Br 4p": 33, "Cu 3d": 5, "the rest": 2}, "shares_of_the_lowest_empty_state_percent": {"Br 4p": 38, "Cu 3d": 33, "Fe 3d": 23, "Tl 6p": 1, "Tl 6s": 1, "the rest": 4}, "other_spins_edge_below_the_valence_band_top_eV": 0.07, "other_spins_edge_above_the_conduction_band_bottom_eV": 3.43, "top_and_bottom_have_opposite_spins": false}, "ground_state": {"method": "r²SCAN+U+rVV10", "program": "our DFT code", "energy_above_hull_meV_per_atom": 65, "magnetic_order": "ferromagnetic", "kind_of_order_is_decided_in_this_method": false}, "notes_on_the_results": {"notes": ["Part of Tl 6p lies far down, among the s bands, which pull its lower mark down to −14.8 eV, and can pull its centre too, which comes out at −4.75 eV, so neither is given as a value.", "The remaining notes are on the crystal's structure and ground state.", "The magnetic order is undecided, since the lowest states are too close to rank with confidence.", "The gap depends on the order: in r²SCAN+U+rVV10 and on the same k-points, another state, with opposed spins and no net moment, has a gap that is 0.14 eV wider.", "The electrons with a U may settle in several states, and this is the lowest that a search found in this cell.", "The crystal has moments on Cu, which has no U, and in our tests on such compounds the gap in r²SCAN+U+rVV10 was typically a third of HSE06's."]}, "run_times": {"this_property": ["Our DFT code, r²SCAN+U+rVV10 single point with density of states (16 atoms, 4×4×4 k-mesh, 448-point k-mesh for the density of states, spin-polarised): 5.2 min on 16 vCPUs (Intel Xeon)."]}}